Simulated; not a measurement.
{"formula": "TaCo3Ga2", "space_group": "P4/mmm", "property": "altermagnetism and spin splitting", "method": {"name": "r²SCAN", "program": "dft", "known_error": "Its classing of a given order agreed with a second analysis for all 137 antiferromagnets in our tests, so it is as sure as the calculated order and structure."}, "notes": ["In the calculated order, spins are parallel out to 2.87 Å, and opposed in half of the Co1–Co1 pairs at 2.90 Å and in half of the Co2–Co2 pairs at 2.90 Å. An element's sites are numbered as they come in the structure. The real crystal's pattern can be another.", "The values leave out spin–orbit coupling.", "The remaining notes are on the crystal's structure and ground state.", "r²SCAN puts the magnetic metals Cr, Fe and Co too low in energy beside many of their compounds, so one that has been made can seem unstable, most of all where that element is among its competing phases.", "r²SCAN can give a metal moments that are too large, or that the real one lacks, and can choose the wrong order."], "caution": "The crystal's structure or ground state is in some doubt; see the notes after the results.", "values": {"is_altermagnet": false, "largest_spin_moment_within_a_sphere_μB": 1.3}, "structure": {"cell": {"a": 2.897, "c": 9.063}, "sites": [["Ta", "1a", 0, 0, 0], ["Co", "1d", 0.5, 0.5, 0.5], ["Co", "2h", 0.5, 0.5, 0.1833], ["Ga", "2g", 0, 0, 0.3425]], "relaxed_in": "r²SCAN", "starting_structure": "a calculated one from the Alexandria database"}, "ground_state": {"method": "r²SCAN", "program": "dft", "energy_above_hull_meV_per_atom": 108, "magnetic_order": "antiferromagnetic"}, "notes_on_the_results": {"notes": ["It isn't an altermagnet, since a translation takes one spin's atoms to the other's, which makes the two spins' bands the same at every k-point. None of the orders that were searched is one.", "The remaining notes are on the crystal's structure and ground state.", "Another structure of this formula, one from Alexandria in space group P-3m1, lies 74 meV per atom below the crystal.", "In its magnetic order, a distortion strains the crystal by up to 2.2%, which is averaged out in the structure that is given."]}}